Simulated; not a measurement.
{"formula": "ErAgP2Se6", "space_group": "P-31c", "property": "effective masses", "method": {"name": "r²SCAN+rVV10 without spin–orbit coupling or phonons, as the bare bands' conductivity masses, averaged over each edge's carriers at 300 K", "program": "Our DFT code and BoltzTraP2 26.3.1", "known_error": "We have no test with 4f electrons in the core, and in our tests against HSE06 with spin–orbit coupling, r²SCAN's mean masses were 8% off for the electrons of 12 semiconductors and 13% off for the holes of nine, which were mostly too light."}, "notes": ["A carrier's mass is the harmonic mean over directions.", "The distance to the next band is the least at one k-point, among the states within 0.1 eV of the edge.", "Real 4f levels, which are left out, can lie within the gap, and then take the place of a band edge.", "Coordinates of k are in the reciprocal axes of the conventional cell.", "The remaining notes are on the crystal's structure and ground state.", "Er is calculated as trivalent, with its 4f electrons held in the core, so their moment and levels are left out. Its PAW file is pslibrary's, regenerated with an added f projector that was set by agreement with VASP.", "r²SCAN+rVV10 puts Cu's and Ag's filled d levels too high, so such a compound's gap is typically 0.6 to 1.1 eV too narrow, and can close."], "values": {"electron_mass_mₑ": 1.4, "electron_masses_by_direction_mₑ": {"in the ab plane": 1.0, "along c": 5.5}, "electron_density_of_states_mass_mₑ": 4.0, "effective_density_of_conduction_states_at_300_K_per_cm3": 2e+20, "conduction_bottom_at": "near k = (0.62, −0.29, 0.11)", "distance_to_the_next_conduction_band_eV": 0.0, "hole_mass_mₑ": 1.7, "hole_masses_by_direction_mₑ": {"in the ab plane": 1.8, "along c": 1.5}, "hole_density_of_states_mass_mₑ": 5.0, "effective_density_of_valence_states_at_300_K_per_cm3": 2.8e+20, "valence_top_at": "near k = (0.2, 0.2, 0.17)", "distance_to_the_next_valence_band_eV": 0.0}, "structure": {"cell": {"a": 6.567, "c": 13.478}, "sites": [["Ag", "2c", "1/3", "2/3", 0.25], ["Er", "2a", 0, 0, 0.25], ["P", "4f", "1/3", "2/3", 0.6663], ["Se", "12i", 0.0199, 0.3438, 0.6175]], "relaxed_in": "r²SCAN+rVV10", "starting_structure": "a calculated one from the Materials Project"}, "ground_state": {"method": "r²SCAN+rVV10", "program": "our DFT code", "energy_above_hull_meV_per_atom": 0, "magnetic_order_without_4f_moments": "none"}, "run_times": {"this_property": ["Our DFT code, r²SCAN+rVV10 single point with band energies, 4 runs (20 atoms, 32 k-points): from 10 s (bands at 22 k-points) to 41 s (bands at 148 k-points) on 16 vCPUs (AMD EPYC), summing to 1.7 min.", "BoltzTraP2, band interpolation and Boltzmann transport (20 atoms, 8 bands, 409 irreducible k-points): 11 s on 4 vCPUs (Intel Xeon).", "Our DFT code, r²SCAN+rVV10 single point with band energies (20 atoms, 32 k-points, bands at 2 k-points): 16 s on 4 vCPUs (AMD EPYC).", "Our DFT code, r²SCAN+rVV10 single point with band energies, 2 runs (20 atoms, 32 k-points, bands at 320 k-points): 50 to 54 s each on 16 vCPUs (AMD EPYC).", "Together these used 57 vCPU-minutes."]}}